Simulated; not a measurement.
{"formula": "RbLiPdF6", "space_group": "P312", "property": "orbital make-up of the electronic states", "method": {"name": "r²SCAN, with Löwdin's projections of the states", "program": "our DFT code", "known_error": "In our tests on 61 crystals, our DFT code and VASP agreed within 0.05 eV on a centre and 1 point on a share nine times in ten, but another choice of orbitals often changes a share by 10 to 60% of itself, and typically moves a centre by 0.1 eV, or by 0.3 for an early metal's d and 0.7 for a metal's p."}, "notes": ["Our DFT code projects the states on free atoms' orbitals, made orthogonal by Löwdin's method, and our own script averages over energy, so counts and shares are approximate.", "A shell's centre is the mean energy of the middle 80% of its filled states, over all its element's atoms, and its marks are the means around their 10% and 90% points. Its count includes its share of the bonds, so a formally empty shell has one too.", "What a shell has below the lowest energy that is counted, as in the 2s bands of N, O and F, is left out, so its count can be short.", "Energies are from the valence-band top, and states are counted down to −12 eV, or −17 for Rb 4p. A shell may have gaps between its marks, so its centre is a mean and needn't be a level. Weight in a distant band can pull a mark far out, and the centre too.", "The shares of the highest filled and the lowest empty state are means over any states that are degenerate with them. Those within 0.3 eV can differ, since a flatter band nearby can outweigh that state.", "The rest of the states lies in shells that aren't named, such as most elements' outer s, or in no orbital, as between the atoms. Most metals' empty p shells aren't projected on, so their neighbours' counts and shares take in part of that weight.", "These states are calculated without spin–orbit coupling, which would split Rb 4p.", "The remaining notes are on the crystal's structure and ground state.", "In our tests on compounds of Rh, Ir, Pd, Pt or Au with oxygen or a halogen, the gap in r²SCAN was typically 30 to 50% narrower than HSE06's, which may itself be too wide."], "values": {"filled_shells": {"Rb 4p": {"electrons_per_atom": 6.0, "centre_eV": -7.25, "lower_mark_eV": -7.3, "upper_mark_eV": -6.7}, "Pd 4d": {"electrons_per_atom": 7.5, "centre_eV": -3.15, "lower_mark_eV": -5.4, "upper_mark_eV": -0.1}, "F 2p": {"electrons_per_atom": 5.6, "centre_eV": -2.42, "lower_mark_eV": -4.7, "upper_mark_eV": -0.8}}, "shares_within_0.3_eV_of_the_valence_band_top_percent": {"F 2p": 53, "Pd 4d": 45, "the rest": 3}, "shares_within_0.3_eV_of_the_conduction_band_bottom_percent": {"Pd 4d": 50, "F 2p": 45, "the rest": 5}, "shares_of_the_highest_filled_state_percent": {"F 2p": 55, "Pd 4d": 43, "the rest": 2}, "shares_of_the_lowest_empty_state_percent": {"Pd 4d": 51, "F 2p": 44, "the rest": 5}}, "structure": {"cell": {"a": 5.202, "c": 6.21}, "sites": [["Rb", "1a", 0, 0, 0], ["Li", "1d", "1/3", "2/3", 0.5], ["Pd", "1f", "2/3", "1/3", 0.5], ["F", "6l", 0.3729, 0.0182, 0.6737]], "relaxed_in": "r²SCAN", "starting_structure": "a calculated one from the Alexandria database"}, "ground_state": {"method": "r²SCAN", "program": "our DFT code", "energy_above_hull_meV_per_atom": 23, "magnetic_order": "none"}, "notes_on_the_results": {"notes": ["The highest energy at which Rb 4p holds most of the states is −7.12 eV, and the next band begins 1.55 eV above that."]}, "run_times": {"this_property": ["Our DFT code, r²SCAN single point with density of states (9 atoms, 144 k-points, 1,296-point k-mesh for the density of states): 14 s on 16 vCPUs (Intel Xeon)."]}}